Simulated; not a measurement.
{"formula": "Au2InSb", "space_group": "Pm", "property": "Mössbauer parameters", "of": {"nucleus": "121Sb"}, "method": {"name": "r²SCAN", "program": "dft", "known_error": "In our tests its isomer shifts missed 16 measured ones by 0.5 mm/s on average, and its quadrupole couplings missed 83 measured ones of various elements, three of them Sb's, by 10% in the median."}, "notes": ["The parameters are for atoms at rest. Velocities are for the γ ray of 37.13 keV. The coupling is eQVzz, for the ground level's tabulated quadrupole moment Q of −543 mb (Stone, IAEA, INDC(NDS)-0833, 2021).", "The isomer shift is against InSb, from the density at the nucleus by a straight line that is fitted to the measured shifts of 16 sites. In our tests that line put InSb itself at +0.47 mm/s, and not at zero. How well it ranks similar crystals hasn't been tested.", "Spin–orbit coupling is left out, which can move the gradients at and beside Au, In and Sb. In our tests it moved some heavy elements' by next to nothing, and Bi's in Bi₂Se₃ by over half."], "values": {"sites": {"Sb": {"isomer_shift_mm_per_s": -2.51, "quadrupole_coupling_mm_per_s": 0.53, "Vzz_1e21_V_per_m2": -1.22, "asymmetry": 0.78, "Vzz_axis": "at 74° to its shortest bond (to Au)"}}}, "structure": {"cell": {"a": 4.158, "b": 3.896, "c": 5.609, "beta": 103.61}, "sites": [["Au", "1a", 0, 0, 0], ["Au", "1b", 0.3376, 0.5, 0.3968], ["In", "1a", 0.8559, 0, 0.4842], ["Sb", "1b", 0.4761, 0.5, 0.9133]], "relaxed_in": "r²SCAN", "starting_structure": "a calculated one from the Alexandria database"}, "ground_state": {"method": "r²SCAN", "program": "dft", "energy_above_hull_meV_per_atom": 43, "magnetic_order": "none"}, "notes_on_the_results": {"notes": ["By Löwdin's projections, Sb's valence shell holds 1.82 s and 3.31 p electrons, of which the p orbital along the axis of Vzz holds 1.12 electrons, and the two across it 1.10 each on average. These counts move charge from anions to cations, so they compare only between sites with like neighbours, and to about 0.03 electron. In our tests an imbalance of under 0.2 electron followed the gradient poorly. In a few test crystals an s electron was worth about −19 mm/s of shift, and a p electron +1.", "The remaining notes are on the crystal's structure and ground state.", "The crystal lies 43 meV per atom above another structure of this formula, one built by analogy with a form of Pt₂InSb, in space group P-6m2."]}, "run_times": {"this_property": ["r²SCAN single point with electric field gradients, 2 runs (4 atoms): 35 s (11,400 k-points) and 41 s (4,500 k-points) on 16 vCPUs.", "r²SCAN single point (4 atoms, 2,376 k-points): 32 s on 16 vCPUs (Intel Xeon).", "Together these used 29 vCPU-minutes."]}}